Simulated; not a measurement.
{"formula": "LaCuSi3", "space_group": "I4mm", "property": "orbital make-up of the electronic states", "method": {"name": "r²SCAN, with Löwdin's projections of the states", "program": "our DFT code", "known_error": "In our tests on 61 crystals, our DFT code and VASP agreed within 0.05 eV on a centre and 1 point on a share nine times in ten, but another choice of orbitals often changes a share by 10 to 60% of itself, and typically moves a centre by 0.1 eV, or by 0.3 for an early metal's d and 0.7 for a metal's p."}, "notes": ["Our DFT code projects the states on free atoms' orbitals, made orthogonal by Löwdin's method, and our own script averages over energy, so counts and shares are approximate.", "A shell's centre is the mean energy of the middle 80% of its filled states, over all its element's atoms, and its marks are the means around their 10% and 90% points. Its count includes its share of the bonds, so a formally empty shell has one too.", "Energies are from the Fermi level, and states are counted down to −12 eV, or −17 for La 5d and Si 3p. A shell may have gaps between its marks, so its centre is a mean and needn't be a level. Weight in a distant band can pull a mark far out, and the centre too.", "Densities of states are of both spins, and are converged to about 5%, except beside narrow peaks and in dips. Those at the Fermi level are averaged over about 0.1 eV, so beside a steep edge they take in its tail.", "The rest of the states lies in shells that aren't named, such as most elements' outer s, or in no orbital, as between the atoms. Most metals' empty p shells aren't projected on, so their neighbours' counts and shares take in part of that weight.", "The d shell of La is wide enough to take in part of the neighbours' states, so its weight in the filled states and at the Fermi level can be too high.", "The f shell of La is empty in the free atom, so its count is mixed in from other states, and its weight in the filled states and at the Fermi level depends much on the projection."], "values": {"filled_shells": {"La 5d": {"electrons_per_atom": 2.3, "centre_eV": -3.78, "lower_mark_eV": -9.1, "upper_mark_eV": -0.9}, "La 4f": {"electrons_per_atom": 0.3, "centre_eV": -1.99, "lower_mark_eV": -5.9, "upper_mark_eV": -0.2}, "Cu 3d": {"electrons_per_atom": 9.6, "centre_eV": -4.37, "lower_mark_eV": -5.2, "upper_mark_eV": -3.3}, "Si 3p": {"electrons_per_atom": 2.8, "centre_eV": -4.11, "lower_mark_eV": -8.7, "upper_mark_eV": -1.2}}, "states_at_the_fermi_level_per_eV_per_atom": 0.39, "mean_states_per_eV_per_atom_in_ranges_from_the_fermi_level": {"−1.5 to 0 eV": 0.28, "−0.3 to 0 eV": 0.35, "0 to 0.3 eV": 0.4, "0 to 1.5 eV": 0.59}, "shares_at_the_fermi_level_percent": {"Si 3p": 43, "La 5d": 22, "La 4f": 7, "Cu 3d": 7, "the rest": 21}, "states_at_the_fermi_level_per_eV_per_atom_of_its_element": {"La 5d": 0.44, "La 4f": 0.15, "Cu 3d": 0.13, "Si 3p": 0.28}}, "structure": {"cell": {"a": 4.37, "c": 9.307}, "sites": [["La", "2a", 0, 0, 0], ["Cu", "2a", 0, 0, 0.3615], ["Si", "2a", 0, 0, 0.6202], ["Si", "4b", 0, 0.5, 0.2478]], "relaxed_in": "r²SCAN", "starting_structure": "a calculated one from the Alexandria database"}, "ground_state": {"method": "r²SCAN", "program": "our DFT code", "energy_above_hull_meV_per_atom": 112, "magnetic_order": "none"}, "notes_on_the_results": {"notes": ["Within 1.5 eV of the Fermi level the density of states, per eV and atom and averaged over about 0.1 eV, is highest (0.95) at the upper end of that range. Within 1.5 eV of the Fermi level it is lowest (0.19) at −0.55 eV."]}, "run_times": {"this_property": ["Our DFT code, r²SCAN single point with density of states (5 atoms, 9×9×9 k-mesh, 17×17×17 k-mesh for the density of states): 71 s on 4 vCPUs (Intel Xeon)."]}}